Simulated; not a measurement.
{"formula": "AlSb", "space_group": "F-43m", "property": "relaxed structure and ground state", "method": {"name": "optB86b-vdW", "program": "VASP 6.6.1", "in_general": "The crystal is relaxed with density functional theory in VASP, a plane-wave PAW code, using optB86b-vdW, a nonlocal van der Waals functional, with spin. DFT starts from a learned potential's guess (PET-MAD or PET-OMat) where that lies near the starting structure, and from the starting structure too where the guess goes far. A few collinear magnetic orders are tried wherever a moment survives, and the relaxation keeps the starting symmetry unless such an order lowers it. All this is at 0 K, for perfectly ordered crystals, without zero-point energy, spin–orbit coupling or a Hubbard U. VASP gives the energies, forces and stresses, and our own optimiser moves the atoms and the cell, with the stress corrected for the finite cutoff."}, "values": {"volume_Å3_per_atom": 29.62, "density_g_per_cm3": 4.17, "formation_energy_eV_per_atom": -0.173, "band_gap_eV": 1.27, "least_direct_gap_eV": 1.41, "magnetic_order": "none"}, "structure": {"cell": {"a": 6.188}, "sites": [["Al", "4a", 0, 0, 0], ["Sb", "4c", 0.25, 0.25, 0.25]], "relaxed_in": "optB86b-vdW", "starting_structure": "a measured one from the Crystallography Open Database", "before_relaxation": {"space_group": "F-43m", "cell": {"a": 6.126}, "sites": [["Al", "4a", 0, 0, 0], ["Sb", "4c", 0.25, 0.25, 0.25]]}}, "measured": ["Measured at an unlisted temperature: a = 6.135 Å (Wyckoff, Crystal Structures, volume 1, 1963; COD 9008832). The relaxed volume is 2.6% larger.", "The calculation began from the structure of COD 1010152 (Owen and Preston, Proceedings of the Physical Society of London, 1923, doi:10.1088/1478-7814/36/1/339)."], "notes_on_the_results": {"notes": ["Relaxed AlSb: space group F-43m, 2 atoms in the primitive cell, 29.62 Å³ per atom, 4.17 g/cm³", "Neighbours: Al has 4 Sb at 2.68 Å [tetrahedron]. Sb has 4 Al at 2.68 Å [tetrahedron].", "Formation energy: −0.173 eV per atom, from fcc Al (space group Fm-3m) and rhombohedral Sb (space group R-3m).", "Magnetism: no moments survive from a start with parallel spins.", "Band gap (optB86b-vdW): 1.27 eV, indirect, from Γ to a point near k = (0.86, 0, 0). The least direct gap is 1.41 eV, at Γ. Here k is in the reciprocal axes of the conventional cell."]}, "run_times": {"this_calculation": ["VASP, optB86b-vdW single point, 2 runs (2 atoms): 10 s (7×7×7 k-mesh) and 32 s (5×5×5 k-mesh, spin-polarised, light settings) on 16 vCPUs (AMD EPYC).", "The learned potential PET-OMat, finite-difference Hessian to precondition DFT's relaxation (2 atoms): 9 s on 4 vCPUs (AMD EPYC).", "VASP, optB86b-vdW relaxation (2 atoms, 5×5×5 k-mesh, 3 steps): 35 s on 16 vCPUs (AMD EPYC).", "VASP, optB86b-vdW single point with band energies (2 atoms, 6×6×6 k-mesh, bands at 73 k-points): 24 s on 16 vCPUs (AMD EPYC).", "Together these used 28 vCPU-minutes."]}}